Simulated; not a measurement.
{"formula": "FeRhSi", "space_group": "P4/nmm", "property": "Bader charges", "method": {"name": "r²SCAN, with Bader's analysis of the density", "program": "our DFT code", "known_error": "In our tests on over 100 crystals, our DFT code's and VASP's mean charges of an element differed by 0.01 e in the median, and by about 0.3 e at most, in perchlorates, where our DFT code's match a calculation with all the electrons."}, "notes": ["A Bader charge is not an oxidation state: in a salt it's usually smaller, and in an alloy it also counts how the atoms share the space.", "Our own script averages the atoms' charges, and gives any maximum of the density on a bond between two like atoms of a non-metal or metalloid to those atoms.", "Electrons between the atoms, as in an electride, count as an atom's unless the density has a maximum there.", "The remaining notes are on the crystal's structure and ground state.", "r²SCAN puts the magnetic metals Cr, Fe and Co too low in energy beside many of their compounds, so one that has been made can seem unstable, most of all where that element is among its competing phases.", "r²SCAN can give a metal moments that are too large, or that the real one lacks, and can choose the wrong order."], "structure": {"origin_choice": 2, "cell": {"a": 3.474, "c": 6.295}, "sites": [["Fe", "2a", 0.75, 0.25, 0], ["Rh", "2c", 0.25, 0.25, 0.3534], ["Si", "2c", 0.25, 0.25, 0.7246]], "relaxed_in": "r²SCAN", "starting_structure": "a calculated one from the Alexandria database"}, "values": {"mean_charges_e": {"Fe": 0.26, "Rh": -0.64, "Si": 0.37}, "mean_basin_volumes_Å3": {"Fe": 10.5, "Rh": 16.3, "Si": 11.2}}, "ground_state": {"method": "r²SCAN", "program": "our DFT code", "energy_above_hull_meV_per_atom": 22, "magnetic_order": "antiferromagnetic"}, "run_times": {"this_property": ["Our DFT code, r²SCAN single point with Bader charges (12 atoms, 576 k-points, spin-polarised): 22 s on 16 vCPUs (AMD EPYC)."]}}